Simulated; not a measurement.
{"formula": "Ba3Te2S", "space_group": "Immm", "property": "dielectric response", "method": {"name": "r²SCAN perturbation theory for the field, and r²SCAN+rVV10 finite displacements for the vibrations, at 0 K", "program": "dft", "known_error": "In our tests against measurements, in r²SCAN, electronic permittivities of main-group and closed-shell compounds were typically 4% too high (65 crystals), and static ones under 20 were 4% off (85, mostly measured at room temperature)."}, "notes": ["The indices and the reflectance, at normal incidence, hold well below the gap and above the vibrations, and the polarisability is by Clausius and Mossotti's relation. A single permittivity is a mean over directions, and the single index and the reflectance follow from the mean electronic permittivity. The principal indices are listed lowest first, and the birefringence is their spread.", "Tensors have x along a and y in the plane of a and b, and a Born tensor is that of the atom at its site's listed position, with a row for each direction of the field. An element's sites are numbered in the structure's order.", "The listed frequencies are harmonic, at Γ and transverse, with each degenerate set given once. Stability away from Γ wasn't calculated.", "The values leave out spin–orbit coupling.", "The remaining notes are on the crystal's structure and ground state.", "The gap in r²SCAN+rVV10 is typically 20 to 30% too narrow, by our tests.", "With spin–orbit coupling a gap in r²SCAN+rVV10 is usually too narrow, so it needn't be nearer the real one than the gap without."], "caution": "The crystal's structure or ground state is in some doubt; see the notes after the results.", "values": {"static_permittivity": 14.3, "electronic_permittivity": 5.13, "ionic_permittivity": 9.2, "refractive_index": 2.26, "principal_refractive_indices": [2.26, 2.266, 2.268], "birefringence": 0.008, "reflectance_below_the_gap": 0.15, "electronic_polarisability_Å3_per_formula_unit": 32.8, "static_permittivity_tensor": [[12.1, 0, 0], [0, 19.1, 0], [0, 0, 11.8]], "electronic_permittivity_tensor": [[5.14, 0, 0], [0, 5.11, 0], [0, 0, 5.13]], "born_charges_e": [{"site": "Ba1", "mean": 2.52, "tensor": [[2.57, 0, 0], [0, 2.31, 0], [0, 0, 2.68]]}, {"site": "Ba2", "mean": 2.55, "tensor": [[2.54, 0, 0], [0, 2.6, 0], [0, 0, 2.53]]}, {"site": "Te", "mean": -2.46, "tensor": [[-2.41, 0, 0], [0, -2.47, 0], [0, 0, -2.49]]}, {"site": "S", "mean": -2.72, "tensor": [[-2.81, 0, 0], [0, -2.57, 0], [0, 0, -2.76]]}], "infrared_active_frequencies_cm-1": [52, 71, 88, 104, 110, 113, 118, 153, 172], "permittivity_that_each_adds": [3.06, 0.59, 0.9, 0.81, 0.29, 0.74, 1.33, 0.92, 0.57], "other_optical_frequencies_cm-1": [58, 59, 89, 91, 109, 120], "highest_polar_longitudinal_frequency_cm-1": 209}, "structure": {"cell": {"a": 4.781, "b": 6.851, "c": 14.483}, "sites": [["Ba", "2a", 0, 0, 0], ["Ba", "4i", 0, 0, 0.3485], ["Te", "4j", 0.5, 0, 0.1707], ["S", "2d", 0.5, 0, 0.5]], "relaxed_in": "r²SCAN+rVV10", "starting_structure": "a calculated one from the Alexandria database"}, "ground_state": {"method": "r²SCAN+rVV10", "program": "dft", "energy_above_hull_meV_per_atom": 40, "magnetic_order": "none"}, "notes_on_the_results": {"notes": ["Of the 9.20 that the ions add to the mean permittivity, 3.06 comes from the vibration at 52 cm⁻¹ (kinetic energy 80% Ba and 12% Te), 1.33 from that at 118 cm⁻¹ (59% Ba and 31% Te) and 0.92 from that at 153 cm⁻¹ (94% S). The polar vibrations' mean frequency, weighted by what each adds and taken over inverse squares, is 74 cm⁻¹.", "The lowest optical vibration's kinetic energy is 80% Ba and 12% Te, and the highest one's 95% S.", "The structure's symmetry forbids piezoelectricity.", "The remaining notes are on the crystal's structure and ground state.", "Another structure of this formula, one from OQMD in space group P-3m1, lies 12 meV per atom below the crystal."]}, "run_times": {"this_property": ["r²SCAN+rVV10 finite-difference Γ-point phonons with their ground state (6 atoms, 64 k-points): 37 s on 16 vCPUs (Intel Xeon).", "r²SCAN DFPT permittivity and Born charges with their ground state (6 atoms, 64 k-points, further k-points of its own for the field's response): 51 s on 16 vCPUs (Intel Xeon).", "Together these used 23 vCPU-minutes."]}}